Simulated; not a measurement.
{"title": "H₂O breaking the last Si–N back bond of (*NH)SiF₂(CH₃), on α-cristobalite SiO₂(101) with 4.9 single silanols per nm²", "sort": "cleavage of the last back bond", "process": "chemical etching, by neutral molecules or atoms in a vacuum, with no ions, light or solvent", "equation": "(*NH)SiF₂(CH₃) + H₂O(g) → *NH₂ + SiF₂(CH₃)(OH)(g)", "notation": "A star marks an atom that is bound to the rest of the solid, a dot a dangling bond, and (g) one molecule or atom in the gas.", "surface": "α-cristobalite SiO₂(101) with 4.9 single silanols per nm². In place of one OH, a further Si atom with CH₃, F and F was bound to the surface through NH.", "molecules": ["H₂O, water"], "series": [{"series": "A molecule breaks one of a surface atom's bonds (the proton's relay: none; the surface: α-cristobalite SiO₂(101) with 4.9 single silanols per nm²; the site: 1; the bond: to *NH (a back bond); the atom's end groups: F₂(CH₃); the atom's bonds to the solid: 1; the added atom: Si through NH)", "what_changes": "the etchant", "here": "H₂O"}, {"series": "A molecule breaks one of a surface atom's bonds (the etchant: H₂O; the proton's relay: none; the surface: α-cristobalite SiO₂(101) with 4.9 single silanols per nm²; the site: 1; the bond: to *NH (a back bond); the atom's bonds to the solid: 1; the added atom: Si through NH)", "what_changes": "the atom's end groups", "here": "F₂(CH₃)"}], "method": {"slab": "The slab was cut from the bulk crystal, with two sheets of tetrahedra. Its lowest layers are held at the bulk's places, and their cut bonds are capped with H. Its top was annealed with the learned potential PET-MAD-S 1.6, and r²SCAN+rVV10 then chose among several forms. For this record DFT relaxed all but the 40 held atoms of the slab's 119 (Si₃₃CH₁₉NO₆₃F₂), in a periodic cell of 12.86 by 12.86 Å at 99° (1.63 nm²) that is 25 Å high. The cell's sides and the held atoms' places were set beforehand, with our DFT code, another plane-wave PAW code.", "dft": "Plane-wave PAW DFT in VASP 6.6.1, with a cutoff of 500 eV, the Γ point alone, Gaussian smearing of 0.01 eV and a dipole correction. Each gas is one molecule in a box, at the same cutoff. The PAW datasets are VASP's C_GW_new, F_GW_new, H_GW, N_GW_new, O_GW_new and Si, whose projectors are applied in real space on slabs. Structures were converged on r²SCAN+rVV10's own forces, to 0.03 eV/Å unless a doubt says otherwise, by our optimiser, in which a learned potential only chooses the next point. Each energy is then a single point from a fresh start, with its total moment held at a whole number. Where a closed shell on a slab had orbitals that polarise easily, or a narrow gap, a start with opposed moments was tried too, and a triplet if that won, if the gap was narrow or, in r²SCAN+rVV10, if one atom had filled and empty levels close together. A molecule with a small gap was tried at other total moments. Other methods began from r²SCAN+rVV10's moments, and on a slab kept an open shell's total. The lowest state is given, and that search can miss a lower one. The values in HSE06-D3(BJ), rev-vdW-DF2 and RPBE are such single points on r²SCAN+rVV10's structures, and not those methods' own minima or saddles. RPBE has no dispersion term, so can put a state that dispersion binds, as it does a large adsorbed molecule, far too high. Short launches in RPBE start each run, seed its spins, and print the charges of r²SCAN+rVV10's orbitals, which they then hold still. Their energies and forces, of which VASP can warn, aren't used. HSE06's exact exchange is on VASP's coarser grid (PRECFOCK = Fast), which by an estimate puts about 1% of such cases off by 0.02 to 0.05 eV, or over 10% of a small value.", "search": "Paths were searched with the potential PET-MAD (PET-MAD-S 1.6, learned from r²SCAN without spin), with D3(BJ) added. From 1 choice of reacting atoms it relaxed 179 poses with the bonds half made, tried to climb from 26 of them to saddles, and drove the bonds from 16 other starts, and found 42 paths, repeats included. 5 of the lowest paths were then tried in DFT. The record gives one that runs downhill from the gas if there is one, and otherwise the lowest, preferring those without side reactions. Each saddle has a negative curvature in DFT, and was followed down on both sides. A lower path, or another reaction altogether, may exist. Any barrier between the gas and the path's start wasn't searched for in DFT. Beside those counts, a second search from 40 new starts, with another learned potential, offered DFT one further path. The lowest product was also sought by a second search, from new starts. Adsorbed forms were then sought again, by 268 relaxations on PET-MAD, this time also keeping those in which a proton passes to a base. DFT relaxed 1 of the new forms, which gave the adsorbed complex. That further search for adsorbed forms also began on N and O atoms within 5.8 Å of the reacting atom, as it did in only a few like steps.", "clusters": "A value “on a cluster” is the slab's in HSE06-D3(BJ), plus the named method's less HSE06-D3(BJ)'s on CH9F2NOSi2, which is cut from each structure around the reacting atoms, with H on its 3 cut bonds. A gas is its own cluster. Those runs are PySCF's, all-electron and scalar-relativistic (X2C), with density fitting and no counterpoise correction. The functionals are in x2c-TZVPPall with added diffuse functions, and the VV10 and rVV10 terms are evaluated on densities that were converged without them. CCSD(T) is on restricted Hartree–Fock orbitals in x2c-TZVPPall, with a frozen core, and without the empty natural orbitals that MP2 and HSE06 hardly fill. MP2 adds those orbitals and the step to x2c-QZVPPall with diffuse functions, without extrapolating. Whatever the cluster leaves out, such as most of a molecule's binding by dispersion, stays the hybrid's. As a test of the cut, the change from r²SCAN+rVV10 to HSE06-D3(BJ) in the barrier differs by 0.05 eV between cluster and slab, or 4% of that value. In six steps of deposition, ωB97M-V's values on a cluster lay a mean 0.07 eV (6%) from its values on the whole slab in our DFT code, mostly binding more, and 0.19 eV (25%) for one adsorption.", "zero_point_terms": "They are harmonic, from the vibrations of 13 atoms at and around the reacting bonds, with all the others held. DFT's are from central differences of 0.03 Å, which soften the turning of an X–H, so that a free H₂'s or HF's reads up to about 200i cm⁻¹. "}, "known_errors": ["Where 17 saddles from the same search were set against experiments, mostly for small molecules on silicon and metals, r²SCAN+rVV10's energy from the gas was off by 0.38 eV on average (70% of their mean size), and too low in 16. Against seven measured activation energies of eliminations from silanes, halodisilanes and germanes in the gas, r²SCAN+rVV10 with zero-point terms was off by 0.18 eV on average (8%), and missed our mark on the changes between like reactions (0.28 eV off, or about 100% of their mean size). On those molecules ωB97M-V (7%) and CCSD(T) (5%) met our marks. The highest step of one atom's removal didn't predict the measured activation energies of eight whole etches of Si and SiO₂, and missed our mark. Three of those, all by halogens or their atoms, had a stage for which no path to a stable product was found, and the other five were off by 0.8 eV on average (about 80%). These checks, and any counts of repeated searches, are from calculations in our DFT code, another code. The quickest 26 of 28 steps that were searched afresh in both codes had the same sort of outcome, though in one a search found only a part of the path. Their r²SCAN+rVV10 barriers and other energies differed by a mean 0.018 eV (under 2%), and by at most 0.05 eV but for two reaction energies (0.13 and 0.28 eV), whose searches probably found different products. The other 2 weren't compared.", "In a random 44 steps with a whole barrier, a harder search from another seed moved that by a mean 0.04 eV (3%), and lowered no highest saddle by over 0.05 eV, but in two it found only a barrier 0.3 or 0.5 eV (5 or 48%) higher. Of eight with a partial or stray path, it lowered one by 1.05 eV (75% of those barriers' mean). Of 11 with no barrier, it gave a saddle in one. ", "Energies are electronic ones, extrapolated to no smearing, with no zero-point, thermal or entropy terms and no spin–orbit coupling. They hold for this slab and coverage, and the slab's size wasn't varied for this case.", "A lower adsorbed form may still lie nearby. "], "doubts": ["Some of these results are doubtful; see the notes after them."], "reacting_bonds": {"mechanism_searched": "The reacting Si atom gains OH, and the N atom from which it parts gains H.", "site_and_mechanism": "directly", "bonds_to_form": ["Si112–O120", "N111–H121"], "bonds_to_break": ["O120–H121", "Si112–N111"]}, "outcome": "One saddle was found on the path.", "values": [{"quantity": "barrier", "definition": "The energy of the saddle less that of the adsorbed complex. The path itself starts 0.43 eV above the latter, and no barrier between those two was calculated.", "eV": {"r²SCAN+rVV10": 1.27, "CCSD(T) on a cluster": 1.46, "HSE06-D3(BJ)": 1.31, "rev-vdW-DF2": 1.19, "RPBE": 1.22, "ωB97M-V on a cluster": 1.37}, "agreement": "The slab's 3 methods with dispersion span 0.12 eV, or 9% of r²SCAN+rVV10's value.", "zero_point_term_to_add_eV": {"r²SCAN+rVV10": -0.1}}, {"quantity": "saddle's energy from the gas", "definition": "The energy of the saddle less that of the reactants apart. It's negative where the saddle lies below the gas's level.", "eV": {"r²SCAN+rVV10": 0.52, "CCSD(T) on a cluster": 0.77, "HSE06-D3(BJ)": 0.6, "rev-vdW-DF2": 0.51, "RPBE": 1.03, "ωB97M-V on a cluster": 0.66}, "agreement": "The slab's 3 methods with dispersion agree on the sign, and span 0.09 eV, or 17% of r²SCAN+rVV10's value. RPBE, without dispersion, has the same sign as r²SCAN+rVV10.", "zero_point_term_to_add_eV": {"r²SCAN+rVV10": 0.01}}, {"quantity": "reverse barrier", "definition": "The energy of the saddle less that of the path's end.", "eV": {"r²SCAN+rVV10": 1.2, "CCSD(T) on a cluster": 1.39, "HSE06-D3(BJ)": 1.23, "rev-vdW-DF2": 1.16, "RPBE": 1.41, "ωB97M-V on a cluster": 1.3}, "agreement": "The slab's 3 methods with dispersion span 0.07 eV, or 6% of r²SCAN+rVV10's value.", "zero_point_term_to_add_eV": {"r²SCAN+rVV10": -0.08}}, {"quantity": "adsorption energy", "definition": "The energy of the adsorbed complex less that of the reactants apart. It's negative where the gas binds, before it reacts. Only places near the reacting sites were searched.", "eV": {"r²SCAN+rVV10": -0.75, "CCSD(T) on a cluster": -0.69, "HSE06-D3(BJ)": -0.71, "rev-vdW-DF2": -0.68, "RPBE": -0.19, "ωB97M-V on a cluster": -0.71}, "agreement": "The slab's 3 methods with dispersion agree on the sign, and span 0.07 eV, or 9% of r²SCAN+rVV10's value. RPBE, without dispersion, has the same sign as r²SCAN+rVV10.", "zero_point_term_to_add_eV": {"r²SCAN+rVV10": 0.11}}, {"quantity": "reaction energy", "definition": "The energy of the products apart less that of the reactants apart. It's negative where the step releases energy. The surface after was relaxed from this path's end, and may not be in its lowest form.", "eV": {"r²SCAN+rVV10": -0.22, "CCSD(T) on a cluster": -0.18, "HSE06-D3(BJ)": -0.16, "rev-vdW-DF2": -0.25, "RPBE": -0.47, "ωB97M-V on a cluster": -0.18}, "agreement": "The slab's 3 methods with dispersion agree on the sign, and span 0.09 eV, or 41% of r²SCAN+rVV10's value. RPBE, without dispersion, has the same sign as r²SCAN+rVV10.", "zero_point_term_to_add_eV": {"r²SCAN+rVV10": 0.06}}, {"quantity": "reaction energy before anything leaves", "definition": "The energy of the path's end less that of the reactants apart.", "eV": {"r²SCAN+rVV10": -0.68, "CCSD(T) on a cluster": -0.62, "HSE06-D3(BJ)": -0.63, "rev-vdW-DF2": -0.66, "RPBE": -0.38, "ωB97M-V on a cluster": -0.64}, "agreement": "The slab's 3 methods with dispersion agree on the sign, and span 0.05 eV, or 7% of r²SCAN+rVV10's value. RPBE, without dispersion, has the same sign as r²SCAN+rVV10.", "zero_point_term_to_add_eV": {"r²SCAN+rVV10": 0.09}}, {"quantity": "desorption energy of what leaves", "definition": "The energy of the products apart less that of the path's end. It includes the surface's relaxation afterwards, and no barrier to it was searched for.", "eV": {"r²SCAN+rVV10": 0.46, "CCSD(T) on a cluster": 0.44, "HSE06-D3(BJ)": 0.47, "rev-vdW-DF2": 0.41, "RPBE": -0.09, "ωB97M-V on a cluster": 0.45}, "agreement": "The slab's 3 methods with dispersion agree on the sign, and span 0.06 eV, or 13% of r²SCAN+rVV10's value. RPBE, without dispersion, has the opposite sign to r²SCAN+rVV10.", "zero_point_term_to_add_eV": {"r²SCAN+rVV10": -0.02}}], "rate_constants": {"about": "log₁₀ of rates in s⁻¹ over one saddle at one site, by harmonic transition-state theory. Each takes its method's energies, and r²SCAN+rVV10's quantum vibrations of the atoms that the zero-point terms cover, with those under 50 cm⁻¹ raised to that. The spread is that of the methods with dispersion. It isn't the whole error, since tunnelling, other paths, anharmonic motion and the other atoms' entropy are left out. None is given where a barrier is too low for the theory, or from a molecule that the method binds by under 3kT. They haven't been checked against measurements, and aren't rates of growth or etching.", "tables": [{"of": "From the gas over the saddle. It's for a free site and an ideal gas at 1 Torr, and holds while adsorbed molecules mostly desorb again. None is given where they would mostly fill the site.", "rates": [{"celsius": 25, "log10_per_second": {"r²SCAN+rVV10": null, "CCSD(T) on a cluster": -10.7, "HSE06-D3(BJ)": null, "rev-vdW-DF2": -6.2, "RPBE": -15.0, "ωB97M-V on a cluster": -8.8}}, {"celsius": 250, "log10_per_second": {"r²SCAN+rVV10": -2.8, "CCSD(T) on a cluster": -5.2, "HSE06-D3(BJ)": -3.6, "rev-vdW-DF2": -2.7, "RPBE": -7.7, "ωB97M-V on a cluster": -4.2}, "spread_in_decades": 2.5}, {"celsius": 600, "log10_per_second": {"r²SCAN+rVV10": -0.8, "CCSD(T) on a cluster": -2.2, "HSE06-D3(BJ)": -1.2, "rev-vdW-DF2": -0.7, "RPBE": -3.7, "ωB97M-V on a cluster": -1.6}, "spread_in_decades": 1.5}]}, {"of": "From the adsorbed complex over the saddle. The molecule can desorb instead, so this doesn't rank gases by how readily they react.", "rates": [{"celsius": 25, "log10_per_second": {"r²SCAN+rVV10": -7.1, "CCSD(T) on a cluster": -10.3, "HSE06-D3(BJ)": -7.8, "rev-vdW-DF2": -5.8, "RPBE": -6.3, "ωB97M-V on a cluster": -8.8}, "spread_in_decades": 4.5}, {"celsius": 250, "log10_per_second": {"r²SCAN+rVV10": 1.4, "CCSD(T) on a cluster": -0.5, "HSE06-D3(BJ)": 1.0, "rev-vdW-DF2": 2.1, "RPBE": null, "ωB97M-V on a cluster": 0.4}, "spread_in_decades": 2.6}, {"celsius": 600, "log10_per_second": {"r²SCAN+rVV10": 5.9, "CCSD(T) on a cluster": 4.8, "HSE06-D3(BJ)": 5.6, "rev-vdW-DF2": 6.3, "RPBE": null, "ωB97M-V on a cluster": 5.3}, "spread_in_decades": 1.5}]}, {"of": "Backwards from the path's end over the saddle. The molecule can desorb instead, so this doesn't rank gases by how readily they react.", "rates": [{"celsius": 25, "log10_per_second": {"r²SCAN+rVV10": -7.1, "CCSD(T) on a cluster": -10.2, "HSE06-D3(BJ)": -7.5, "rev-vdW-DF2": -6.5, "RPBE": null, "ωB97M-V on a cluster": -8.7}, "spread_in_decades": 3.7}, {"celsius": 250, "log10_per_second": {"r²SCAN+rVV10": 0.9, "CCSD(T) on a cluster": -0.9, "HSE06-D3(BJ)": 0.7, "rev-vdW-DF2": 1.3, "RPBE": null, "ωB97M-V on a cluster": 0.0}, "spread_in_decades": 2.2}, {"celsius": 600, "log10_per_second": {"r²SCAN+rVV10": 5.2, "CCSD(T) on a cluster": 4.1, "HSE06-D3(BJ)": 5.0, "rev-vdW-DF2": 5.4, "RPBE": null, "ωB97M-V on a cluster": 4.6}, "spread_in_decades": 1.3}]}]}, "notes": ["A separate search over sites and conformers found no product of this equation alone that lies more than 0.05 eV below this path's."], "states": {"about": "All of these are r²SCAN+rVV10's, unless a key names another method. An atom's number is its place in the cell, and a bonded neighbour is any atom within about 1.3 times the sum of the covalent radii, which at a saddle can be a mere contact. Energies count from the surface before the step, with any arriving gas far away. An imaginary wavenumber is from DFT's curvature along a direction that the optimiser's model gave, so its size is roughly a lower limit. Stiff vibrations are the harmonic ones above 1300 cm⁻¹, of the atoms around the reacting bonds alone. A slab's gap and edges are those of the whole thin slab at its k-points, surface states and underside included, so they aren't the material's own. Where a molecule has no bound empty level, its LUMO is a state of its box. The dipole is the whole cell's, and is positive where its positive end is on top. Bader's charges are from VASP's smooth valence density, in basins that critic2 found, and in tests lay up to 0.23 e from those of our DFT code (about 6% of Si's, and 10% of H's). ", "in_order": [{"state": "the surface before the step", "is": "a minimum", "lengths_Å": {"Si112–N111": 1.69}, "stiff_vibrations_per_cm": [1439, 1441, 3030, 3113, 3119, 3451], "bonded_neighbours_Å": {"N111": "H119 1.02, Si112 1.69, Si81 1.71", "Si112": "F117 1.60, F118 1.60, N111 1.69, C113 1.83"}, "bader_charges_e": {"N111": -2.02, "Si112": 3.11}, "gap_eV": {"r²SCAN+rVV10": 6.02, "HSE06-D3(BJ)": 6.91}, "band_edges_from_the_vacuum_eV": {"r²SCAN+rVV10": {"highest_filled": -7.23, "lowest_empty": -1.21}, "HSE06-D3(BJ)": {"highest_filled": -8.0, "lowest_empty": -1.09}}, "dipole_e_Å": 0.26, "angles_deg": {"Si112–N111–Si81": 131}}, {"state": "the arriving gas", "is": "a molecule of H₂O", "lengths_Å": {"O120–H121": 0.96}, "stiff_vibrations_per_cm": [1629, 3778, 3882], "bonded_neighbours_Å": {"O120": "H121 0.96, H122 0.96", "H121": "O120 0.96"}, "bader_charges_e": {"O120": -1.25, "H121": 0.62}, "homo_lumo_gap_eV": {"r²SCAN+rVV10": 7.19, "HSE06-D3(BJ)": 7.95}}, {"state": "the adsorbed complex", "is": "a minimum off the path, the lowest that was found with the gas whole, which may lie at another site", "energy_eV": -0.75, "lengths_Å": {"O120–H121": 0.98, "O120–H102": 1.77, "H121–O97": 1.84}, "bonded_neighbours_Å": {"O97": "H101 0.97, Si73 1.63", "H102": "O98 0.98", "O120": "H122 0.96, H121 0.98", "H121": "O120 0.98"}, "bader_charges_e": {"O97": -1.52, "H102": 0.68, "O120": -1.3, "H121": 0.66, "sum over the atoms from the gas": 0.02}, "gap_eV": {"r²SCAN+rVV10": 5.95, "HSE06-D3(BJ)": 6.88}, "dipole_e_Å": 0.01}, {"state": "the path's start", "is": "a minimum", "energy_eV": -0.32, "lengths_Å": {"Si112–O120": 3.64, "N111–H121": 3.15, "O120–H121": 0.96, "Si112–N111": 1.7}}, {"state": "the saddle", "is": "a saddle", "energy_eV": 0.52, "lengths_Å": {"Si112–O120": 1.89, "N111–H121": 1.28, "O120–H121": 1.24, "Si112–N111": 1.85}, "angles_deg": {"H121–O120–Si112": 76, "N111–Si112–O120": 76, "O120–H121–N111": 131, "Si112–N111–H121": 77}, "imaginary_wavenumber_per_cm": 1105, "bonded_neighbours_Å": {"N111": "H119 1.02, H121 1.28, Si81 1.74, Si112 1.85", "Si112": "F118 1.60, F117 1.71, C113 1.85, N111 1.85, O120 1.89", "O120": "H122 0.96, H121 1.24, Si112 1.89", "H121": "O120 1.24, N111 1.28"}, "bader_charges_e": {"N111": -1.89, "Si112": 3.11, "O120": -1.35, "H121": 0.58}, "gap_eV": {"r²SCAN+rVV10": 6.35, "HSE06-D3(BJ)": 7.34}, "dipole_e_Å": -0.02}, {"state": "the path's end", "is": "a minimum", "energy_eV": -0.68, "lengths_Å": {"Si112–O120": 1.62, "N111–H121": 1.01, "O120–H121": 2.19, "Si112–N111": 3.75}, "bonded_neighbours_Å": {"N111": "H121 1.01, H119 1.02, Si81 1.70", "Si112": "F118 1.58, F117 1.60, O120 1.62, C113 1.82", "O120": "H122 0.96, Si112 1.62", "H121": "N111 1.01"}, "bader_charges_e": {"N111": -1.72, "Si112": 3.13, "O120": -1.47, "H121": 0.49}, "gap_eV": {"r²SCAN+rVV10": 5.77, "HSE06-D3(BJ)": 6.65}, "dipole_e_Å": 0.27}, {"state": "the surface after the step", "is": "a minimum", "lengths_Å": {"N111–H121": 1.01}, "stiff_vibrations_per_cm": [1584, 3482, 3586], "bonded_neighbours_Å": {"N111": "H121 1.01, H119 1.02, Si81 1.71", "H121": "N111 1.01"}, "bader_charges_e": {"N111": -1.69, "H121": 0.47}, "gap_eV": {"r²SCAN+rVV10": 6.04, "HSE06-D3(BJ)": 6.97}, "band_edges_from_the_vacuum_eV": {"r²SCAN+rVV10": {"highest_filled": -7.45, "lowest_empty": -1.41}, "HSE06-D3(BJ)": {"highest_filled": -8.25, "lowest_empty": -1.28}}, "dipole_e_Å": 0.08}, {"state": "the leaving gas", "is": "a molecule of SiCH₄OF₂", "lengths_Å": {"Si112–O120": 1.62}, "stiff_vibrations_per_cm": [1443, 1443, 3036, 3121, 3125, 3865], "bonded_neighbours_Å": {"Si112": "F117 1.59, F118 1.59, O120 1.62, C113 1.83", "O120": "H122 0.96, Si112 1.62"}, "bader_charges_e": {"Si112": 3.16, "O120": -1.47}, "homo_lumo_gap_eV": {"r²SCAN+rVV10": 8.24, "HSE06-D3(BJ)": 8.97}}]}, "structures": {"about": "Positions in Å of the reacting groups and the atoms that hold them, with the vacuum along +z. The minima and saddles are r²SCAN+rVV10's. The slab is periodic in its plane, so two bonded atoms may be printed a cell apart.", "the path's start": "Si81 5.06 12.28 12.77; N111 4.75 11.63 14.31; Si112 4.38 12.59 15.67; C113 5.28 14.18 15.82; H114 5.09 14.81 14.95; H115 4.97 14.72 16.71; H116 6.36 13.99 15.87; F117 2.80 12.95 15.55; F118 4.50 11.69 16.96; H119 5.13 10.71 14.50; O120 7.86 11.74 15.03; H121 7.85 12.16 14.17; H122 8.78 11.48 15.17", "the saddle": "Si81 5.10 12.31 12.75; N111 4.91 11.69 14.36; Si112 4.38 12.83 15.72; C113 4.61 14.65 15.54; H114 4.52 14.95 14.49; H115 3.81 15.18 16.08; H116 5.58 15.00 15.91; F117 2.76 12.84 15.17; F118 3.95 12.14 17.10; H119 4.43 10.79 14.38; O120 6.19 12.45 16.11; H121 5.94 11.74 15.12; H122 6.34 11.98 16.93", "the path's end": "Si81 5.01 12.28 12.76; N111 4.68 11.45 14.22; Si112 3.88 14.25 16.59; C113 4.53 15.48 15.42; H114 3.76 16.20 15.16; H115 5.38 16.01 15.83; H116 4.85 15.00 14.49; F117 2.59 13.52 15.97; F118 3.37 14.88 17.95; H119 4.89 10.46 14.23; O120 4.99 13.10 16.91; H121 4.92 11.87 15.11; H122 4.89 12.57 17.71"}, "notes_on_the_results": {"doubts": ["The path's start lies 0.43 eV above the adsorbed complex. No path up to it was converged, so a higher saddle may lie there."]}, "run_times": ["relaxations with the learned potential PET-MAD and D3(BJ) (119 atoms): 254 s on 8 vCPUs (AMD EPYC).", "search for the step's paths with the learned potential PET-MAD and D3(BJ) (122 atoms): 4,097 s on 16 vCPUs (AMD EPYC).", "starts for a second search with the learned potential PET-MAD and D3(BJ) (122 atoms): 621 s on 8 vCPUs (AMD EPYC).", "searches for saddles and their ends with a learned potential, and not DFT (122 atoms): 83 s on one shared H100.", "single points on a second search's paths with the learned potential PET-MAD and D3(BJ) (122 atoms): 111 s on 4 vCPUs (AMD EPYC).", "search for the lowest product with the learned potential PET-MAD and D3(BJ) (122 atoms): 341 s on 16 vCPUs (Intel Xeon).", "first guesses at the step's saddles with the learned potential PET-MAD and D3(BJ) (122 atoms): 289 s on 16 vCPUs (Intel Xeon).", "relaxations with a learned potential, and not DFT (113 atoms): 34 s on one shared H100.", "checks of the proposed structures with the learned potential PET-MAD and D3(BJ) (122 atoms): 63 s on 8 vCPUs (Intel Xeon).", "search for adsorbed complexes with the learned potential PET-MAD and D3(BJ), 2 runs (122 atoms): 596 to 653 s each on 16 vCPUs (Intel Xeon).", "single points of a molecule or a capped cluster in HSE06-D3(BJ), ωB97M-V, r²SCAN+rVV10, in a triple-zeta basis, in PySCF, 7 runs (3 to 16 atoms): 12 to 108 s each on 8 vCPUs (AMD EPYC).", "CCSD(T) of a molecule or a capped cluster in a triple-zeta basis, with MP2 in a quadruple-zeta one, in PySCF, 4 runs (3 to 13 atoms): 6 to 103 s each on 8 vCPUs (AMD EPYC).", "CCSD(T) of a molecule or a capped cluster in a triple-zeta basis, with MP2 in a quadruple-zeta one, in PySCF, 3 runs (16 atoms): 178 to 228 s each on 16 vCPUs (AMD EPYC)."]}